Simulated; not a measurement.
{"subject": "A step of wet etching: the Ge–N bond of Ge(OH)₃–NHGeH₃, attacked in water by H₂O₂, keeping its O–O bond, with 3 further water molecules", "context": "The cluster is a free molecule that stands for one site of germanium oxynitride, with no lattice to hold it. The etchant is met in peroxide baths. Clusters and etchants are crossed systematically, so this needn't be a workable etch, and one step's rate isn't a film's etch rate.", "cluster_smiles": "[OH][Ge:1]([OH])([OH])[NH:2][GeH3]", "etchant_smiles": "[OH:3]O", "numbered_atoms": "1 is the centre, 2 leaves it, and 3 or an atom like it attacks. Protons on N, O, S and halogens are free to move, so the names are of the starting forms.", "total_charge": 0, "method": {"search": "A learned potential (OrbMol-v2), with a correction for the solvent that we fitted to DFT, searched at random for the complexes, intermediates and saddles, with protons passing directly or by way of the other molecules. It kept only paths on which the named etchant breaks the named bond, though a water may bind the centre too, and which leave the cluster's other bonds whole. So an attack by another of the molecules, on another bond or on a capping group may be faster. Most of that search ran on a quicker network that we taught to copy the potential, which then refined the lowest. All structures are closed shells, so no path by way of radicals, or of the solid's own electrons and holes, was searched.", "structures_and_vibrations": "B3LYP-D4 in PySCF, in a C-PCM continuum of water with SMD's radii (but at least 2 Å for metals), then converged the lowest candidates, followed each saddle downhill to both its ends by relaxations in short steps, and gave the vibrations, by differences of its forces. Its basis is def2-SVP on H to F, and def2-TZVP on heavier atoms without the main groups' f functions, with diffuse functions on N, chalcogens and halogens. Every structure, vibration and energy here is from DFT or beyond. ", "energies": "Final energies are single points by PySCF, in the def2-TZVPD basis with density fitting, in SMD's continuum of water at 25 °C, with SMD18's radii for Br and I and at least 2 Å for each metal. Elements past Kr have def2's scalar-relativistic core potentials, and there is no other relativity, no spin–orbit coupling and no counterpoise correction. The second continuum is C-PCM, with 1.2 times the van der Waals radii (1.32 Å for H, and at least 2.4 Å for metals) and no surface tensions. The values in a vacuum are on the same structures. There most ions with two or more negative charges don't bind their last electrons, which only the basis holds in. CCSD(T) is a composite estimate of its basis limit in a vacuum, with ωB97M-V's solvation energy added: Hartree–Fock in quadruple zeta, MP2's correlation extrapolated from triple and quadruple zeta (both by PySCF), and Psi4's DLPNO-CCSD(T) less its local MP2 in triple zeta, with its normal cut-offs, but for a tight one on pairs and looser ones on triples. The bases are jun-cc-pV(n+d)Z for H, B to F and Al to Cl, cc-pwCVnZ for the d block, and aug-cc-pwCVnZ less its highest diffuse shell for the heavier p block, with core potentials from Cu on. The d block's outer cores and the heavier p block's d shells are correlated, and other cores are frozen. On 14 small reactions of ours, the local approximation was 0.014 eV (0.6% of their mean size) from canonical CCSD(T) on average, and at most 0.04 eV (3%), and bound every complex a little too weakly.", "charges_and_bond_orders": "Charges, Wiberg's bond orders (both in intrinsic atomic orbitals) and frontier levels are ωB97M-V's in SMD. Atoms are numbered by their lines in that point's own structure, and angles are in degrees.", "free_energies": "A free energy adds to each method's energy the zero-point and thermal terms of a rigid rotor and harmonic oscillator, with Grimme's free-rotor entropy for soft modes, at 1 mol/L. Each state is the lowest arrangement that was found for it, with no symmetry number or entropy of conformers, so values are for one bond. Changes of conformer and of hydrogen bonds, the moves of protons away from an intermediate's centre or within the reactants' and products' complexes, and a metal's uptake of water are all taken to be fast.", "barriers_and_rates": "The barrier is the largest rise in free energy along the path, from the separate reactants, their complex, or any intermediate that is reached before that rise's top. B3LYP-D4, with estimated thermal terms, judges which minima off the path are so reached. But where such a minimum seemed deep enough to raise the barrier, and its way in lay within about 30 kJ/mol of that top, ωB97M-V at 25 °C settles it for all methods. Every method's barrier is along the path that is lowest by ωB97M-V, which needn't be its own lowest. Rates are Eyring's, with no tunnelling or recrossing. The continuum is that of pure water at 25 °C at every temperature, which is a rough stand-in for a hot or concentrated bath, and its own entropy is counted in the energy. Bringing molecules together costs a gas's entropy here, so a barrier from the separate reactants probably grows too fast with temperature, by roughly 15 kJ/mol in 100 K, and these rates give no reliable activation energy. One sort of minimum off the path doesn't count towards the barrier: one with another of the molecules on its centre, if breaking the named bond from there was found to be clearly easier than returning to the path."}, "known_errors": "These calculations missed their check against measurements, in every method. On 31 measured rates of molecules in water, ωB97M-V's barriers are 13 kJ/mol (17%) off on average, which is over a hundredfold in rate. It orders 49 of 53 clearly different pairs of molecules' rates rightly, but its differences are about as far off as the measured ones are large. Against 19 etch rates of Si, Ge and their compounds, each taken as one site's barrier, it's 27 kJ/mol (30%) off, and orders only 16 of 21 clear pairs rightly, so it doesn't predict selectivities. Its 22 activation energies are 30 kJ/mol (51%) too low on average. No molecule tested an oxidation, fluoride's attack on Si, or any bond of Si or Ge but Si–O, and nothing tested HfO₂, ZrO₂, a low-k film or any III–V compound but AlN. In our own tests, three new searches in place of the one, with an earlier and less thorough way of following them up, moved 102 barriers by 4 kJ/mol (6%) on average, 13 of them by over 10, and by at most 26. Converging and vibrating the structures again in a triple-zeta basis on every atom moved 21 smaller cases' barriers by 1.2 kJ/mol (1.4%) on average, and by at most 4. The forces leave out the grid's response. Adding it, on a finer grid, moved 34 structures' free energies by 0.3 kJ/mol on average (0.4% of a typical barrier), and by at most 3.", "separate_reactants": {"about": "The zero of every level is the cluster alone at 1 mol/L, and the etchant together with its waters at 1 mol/L, each in the continuum.", "cluster": {"centre": "Ge2", "centre's_charge": 1.73, "centre's_neighbours": [{"atoms": "Ge2–N5", "group": "NH(Ge), which leaves", "length_ang": 1.799, "bond_order": 0.89, "charge": -1.09, "hydrogen_bonds_accepted": 0}, {"atoms": "Ge2–O1", "group": "OH", "length_ang": 1.791, "bond_order": 0.75, "charge": -0.88, "hydrogen_bonds_accepted": 0, "angle_from_the_leaving_atom": 118}, {"atoms": "Ge2–O3", "group": "OH", "length_ang": 1.788, "bond_order": 0.75, "charge": -0.88, "hydrogen_bonds_accepted": 0, "angle_from_the_leaving_atom": 105}, {"atoms": "Ge2–O4", "group": "OH", "length_ang": 1.788, "bond_order": 0.75, "charge": -0.88, "hydrogen_bonds_accepted": 0, "angle_from_the_leaving_atom": 115}], "highest_filled_eV": -9.652, "lowest_empty_eV": 0.614}, "etchant_with_its_waters": {"molecules": "H₂O₂ + 3 H₂O", "highest_filled_eV": -10.452}}, "mechanism": "associative: the centre takes a new group, and the bond breaks afterwards", "lowest_path_found": [{"point": "the reactants' complex", "molecules": "Ge₂H₇NO₃ + H₂O₂ + 3 H₂O", "free_energy_at_25_C_kJ_per_mol": {"ωB97M-V": 19.1, "PBE0-D3(BJ)": 11.6, "r²SCAN-D4": 8.5, "LC-ωPBE-D3(BJ)": 20.9, "ωB97M-V in C-PCM": 21.3}, "energy_without_thermal_terms_by_ωB97M-V_kJ_per_mol": -50.2, "centre": "Ge2", "centre's_charge": 1.72, "centre's_neighbours": [{"atoms": "Ge2–N5", "group": "NH(Ge), which leaves", "length_ang": 1.834, "bond_order": 0.81, "charge": -1.05, "hydrogen_bonds_accepted": 1}, {"atoms": "Ge2–O1", "group": "OH", "length_ang": 1.772, "bond_order": 0.8, "charge": -0.9, "hydrogen_bonds_accepted": 0, "angle_from_the_leaving_atom": 111}, {"atoms": "Ge2–O3", "group": "OH", "length_ang": 1.784, "bond_order": 0.77, "charge": -0.87, "hydrogen_bonds_accepted": 0, "angle_from_the_leaving_atom": 117}, {"atoms": "Ge2–O4", "group": "OH", "length_ang": 1.79, "bond_order": 0.74, "charge": -0.86, "hydrogen_bonds_accepted": 1, "angle_from_the_leaving_atom": 108}], "imaginary_modes_counted_as_real_per_cm": ["32i"]}, {"point": "saddle 1", "what": "Between the two ends of its descents, Ge2–O9 forms, H12 moves from O8 to O1 and H19 moves from O9 to O8.", "unstable_mode_per_cm": "167i", "that_mode_mostly_changes": ["O8–H12", "O1–H12"], "free_energy_at_25_C_kJ_per_mol": {"ωB97M-V": 50.4, "PBE0-D3(BJ)": 45.9, "r²SCAN-D4": 33.1, "LC-ωPBE-D3(BJ)": 51.9, "ωB97M-V in C-PCM": 64.8}, "energy_without_thermal_terms_by_ωB97M-V_kJ_per_mol": -6.3, "centre": "Ge2", "centre's_charge": 1.71, "centre's_neighbours": [{"atoms": "Ge2–N5", "group": "NH₂(Ge), which leaves", "length_ang": 1.95, "bond_order": 0.59, "charge": -0.85, "hydrogen_bonds_accepted": 0}, {"atoms": "Ge2–O1", "group": "OH", "length_ang": 1.744, "bond_order": 0.87, "charge": -0.9, "hydrogen_bonds_accepted": 1, "angle_from_the_leaving_atom": 101}, {"atoms": "Ge2–O3", "group": "OH", "length_ang": 1.782, "bond_order": 0.77, "charge": -0.87, "hydrogen_bonds_accepted": 0, "angle_from_the_leaving_atom": 97}, {"atoms": "Ge2–O4", "group": "OH", "length_ang": 1.767, "bond_order": 0.8, "charge": -0.89, "hydrogen_bonds_accepted": 0, "angle_from_the_leaving_atom": 100}, {"atoms": "Ge2–O9", "group": "OH₂", "length_ang": 2.691, "bond_order": 0.12, "charge": -0.79, "hydrogen_bonds_accepted": 0, "angle_from_the_leaving_atom": 172}], "other_changing_bonds": [{"atoms": "O1–H12", "length_ang": 1.117, "bond_order": 0.52}, {"atoms": "O8–H12", "length_ang": 1.322, "bond_order": 0.33}]}, {"point": "intermediate 1", "what": "an adduct", "molecules": "Ge₂H₉NO₄ + H₂O₂ + 2 H₂O", "free_energy_at_25_C_kJ_per_mol": {"ωB97M-V": -3.8, "PBE0-D3(BJ)": -2.6, "r²SCAN-D4": -15.8, "LC-ωPBE-D3(BJ)": 0.5, "ωB97M-V in C-PCM": -0.8}, "energy_without_thermal_terms_by_ωB97M-V_kJ_per_mol": -80.8, "centre": "Ge2", "centre's_charge": 1.69, "centre's_neighbours": [{"atoms": "Ge2–N5", "group": "NH₂(Ge), which leaves", "length_ang": 2.049, "bond_order": 0.47, "charge": -0.86, "hydrogen_bonds_accepted": 0}, {"atoms": "Ge2–O1", "group": "OH", "length_ang": 1.795, "bond_order": 0.74, "charge": -0.9, "hydrogen_bonds_accepted": 0, "angle_from_the_leaving_atom": 87}, {"atoms": "Ge2–O3", "group": "OH", "length_ang": 1.812, "bond_order": 0.71, "charge": -0.89, "hydrogen_bonds_accepted": 0, "angle_from_the_leaving_atom": 87}, {"atoms": "Ge2–O4", "group": "OH", "length_ang": 1.813, "bond_order": 0.71, "charge": -0.89, "hydrogen_bonds_accepted": 0, "angle_from_the_leaving_atom": 86}, {"atoms": "Ge2–O9", "group": "OH", "length_ang": 1.91, "bond_order": 0.55, "charge": -0.82, "hydrogen_bonds_accepted": 2, "angle_from_the_leaving_atom": 179}]}, {"point": "saddle 2", "what": "Between the two ends of its descents, Ge2–O7 forms, H13 moves from O10 to O11, H24 moves from O7 to O10 and H25 moves from O11 to O9.", "unstable_mode_per_cm": "701i", "that_mode_mostly_changes": ["O11–H13", "O10–H13"], "free_energy_at_25_C_kJ_per_mol": {"ωB97M-V": 49.5, "PBE0-D3(BJ)": 47.9, "r²SCAN-D4": 19.9, "LC-ωPBE-D3(BJ)": 52.6, "ωB97M-V in C-PCM": 59.8}, "energy_without_thermal_terms_by_ωB97M-V_kJ_per_mol": -18.4, "centre": "Ge2", "centre's_charge": 1.64, "centre's_neighbours": [{"atoms": "Ge2–N5", "group": "NH₂(Ge), which leaves", "length_ang": 2.061, "bond_order": 0.46, "charge": -0.85, "hydrogen_bonds_accepted": 0}, {"atoms": "Ge2–O1", "group": "OH", "length_ang": 1.869, "bond_order": 0.61, "charge": -0.94, "hydrogen_bonds_accepted": 0, "angle_from_the_leaving_atom": 91}, {"atoms": "Ge2–O3", "group": "OH", "length_ang": 1.9, "bond_order": 0.56, "charge": -0.87, "hydrogen_bonds_accepted": 1, "angle_from_the_leaving_atom": 87}, {"atoms": "Ge2–O4", "group": "OH", "length_ang": 1.864, "bond_order": 0.62, "charge": -0.92, "hydrogen_bonds_accepted": 0, "angle_from_the_leaving_atom": 86}, {"atoms": "Ge2–O7", "group": "O(O)", "length_ang": 2.004, "bond_order": 0.44, "charge": -0.5, "hydrogen_bonds_accepted": 1, "angle_from_the_leaving_atom": 86}, {"atoms": "Ge2–O9", "group": "OH", "length_ang": 1.921, "bond_order": 0.54, "charge": -0.84, "hydrogen_bonds_accepted": 1, "angle_from_the_leaving_atom": 176}], "other_changing_bonds": [{"atoms": "O7–H24", "length_ang": 1.471, "bond_order": 0.22}, {"atoms": "O9–H25", "length_ang": 1.467, "bond_order": 0.23}, {"atoms": "O10–H13", "length_ang": 1.208, "bond_order": 0.42}, {"atoms": "O10–H24", "length_ang": 1.047, "bond_order": 0.62}, {"atoms": "O11–H13", "length_ang": 1.209, "bond_order": 0.42}, {"atoms": "O11–H25", "length_ang": 1.049, "bond_order": 0.61}]}, {"point": "intermediate 2", "what": "an adduct", "molecules": "Ge₂H₁₁NO₆ + 2 H₂O", "free_energy_at_25_C_kJ_per_mol": {"ωB97M-V": 19.0, "PBE0-D3(BJ)": 26.3, "r²SCAN-D4": 3.7, "LC-ωPBE-D3(BJ)": 27.4, "ωB97M-V in C-PCM": 24.0}, "energy_without_thermal_terms_by_ωB97M-V_kJ_per_mol": -56.5, "centre": "Ge2", "centre's_charge": 1.64, "centre's_neighbours": [{"atoms": "Ge2–N5", "group": "NH₂(Ge), which leaves", "length_ang": 2.022, "bond_order": 0.49, "charge": -0.85, "hydrogen_bonds_accepted": 0}, {"atoms": "Ge2–O1", "group": "OH", "length_ang": 1.849, "bond_order": 0.65, "charge": -0.92, "hydrogen_bonds_accepted": 0, "angle_from_the_leaving_atom": 95}, {"atoms": "Ge2–O3", "group": "OH", "length_ang": 1.884, "bond_order": 0.59, "charge": -0.88, "hydrogen_bonds_accepted": 1, "angle_from_the_leaving_atom": 89}, {"atoms": "Ge2–O4", "group": "OH", "length_ang": 1.846, "bond_order": 0.65, "charge": -0.91, "hydrogen_bonds_accepted": 0, "angle_from_the_leaving_atom": 93}, {"atoms": "Ge2–O7", "group": "O(O)", "length_ang": 1.943, "bond_order": 0.51, "charge": -0.51, "hydrogen_bonds_accepted": 1, "angle_from_the_leaving_atom": 91}, {"atoms": "Ge2–O9", "group": "OH₂", "length_ang": 2.114, "bond_order": 0.34, "charge": -0.7, "hydrogen_bonds_accepted": 0, "angle_from_the_leaving_atom": 175}]}, {"point": "saddle 3", "what": "Between the two ends of its descents, Ge2–O9 breaks.", "unstable_mode_per_cm": "72i", "that_mode_mostly_changes": ["Ge2–O9"], "free_energy_at_25_C_kJ_per_mol": {"ωB97M-V": 26.7, "PBE0-D3(BJ)": 34.0, "r²SCAN-D4": 16.5, "LC-ωPBE-D3(BJ)": 34.5, "ωB97M-V in C-PCM": 31.8}, "energy_without_thermal_terms_by_ωB97M-V_kJ_per_mol": -41.8, "centre": "Ge2", "centre's_charge": 1.67, "centre's_neighbours": [{"atoms": "Ge2–N5", "group": "NH₂(Ge), which leaves", "length_ang": 2.0, "bond_order": 0.53, "charge": -0.84, "hydrogen_bonds_accepted": 0}, {"atoms": "Ge2–O1", "group": "OH", "length_ang": 1.833, "bond_order": 0.68, "charge": -0.87, "hydrogen_bonds_accepted": 0, "angle_from_the_leaving_atom": 142}, {"atoms": "Ge2–O3", "group": "OH", "length_ang": 1.804, "bond_order": 0.71, "charge": -0.88, "hydrogen_bonds_accepted": 0, "angle_from_the_leaving_atom": 106}, {"atoms": "Ge2–O4", "group": "OH", "length_ang": 1.838, "bond_order": 0.66, "charge": -0.91, "hydrogen_bonds_accepted": 0, "angle_from_the_leaving_atom": 91}, {"atoms": "Ge2–O7", "group": "O(O)", "length_ang": 1.935, "bond_order": 0.52, "charge": -0.52, "hydrogen_bonds_accepted": 1, "angle_from_the_leaving_atom": 81}, {"atoms": "Ge2–O9", "group": "OH₂", "length_ang": 2.888, "bond_order": 0.07, "charge": -0.81, "hydrogen_bonds_accepted": 0, "angle_from_the_leaving_atom": 71}]}, {"point": "intermediate 3", "what": "an adduct", "molecules": "Ge₂H₉NO₅ + 3 H₂O", "free_energy_at_25_C_kJ_per_mol": {"ωB97M-V": -5.1, "PBE0-D3(BJ)": -2.4, "r²SCAN-D4": -18.0, "LC-ωPBE-D3(BJ)": 1.4, "ωB97M-V in C-PCM": -6.3}, "energy_without_thermal_terms_by_ωB97M-V_kJ_per_mol": -78.0, "centre": "Ge2", "centre's_charge": 1.69, "centre's_neighbours": [{"atoms": "Ge2–N5", "group": "NH₂(Ge), which leaves", "length_ang": 2.033, "bond_order": 0.48, "charge": -0.86, "hydrogen_bonds_accepted": 0}, {"atoms": "Ge2–O1", "group": "OH", "length_ang": 1.809, "bond_order": 0.72, "charge": -0.89, "hydrogen_bonds_accepted": 0, "angle_from_the_leaving_atom": 88}, {"atoms": "Ge2–O3", "group": "OH", "length_ang": 1.811, "bond_order": 0.7, "charge": -0.88, "hydrogen_bonds_accepted": 0, "angle_from_the_leaving_atom": 87}, {"atoms": "Ge2–O4", "group": "OH", "length_ang": 1.797, "bond_order": 0.74, "charge": -0.91, "hydrogen_bonds_accepted": 0, "angle_from_the_leaving_atom": 89}, {"atoms": "Ge2–O8", "group": "O(O)", "length_ang": 1.935, "bond_order": 0.52, "charge": -0.52, "hydrogen_bonds_accepted": 1, "angle_from_the_leaving_atom": 173}]}, {"point": "saddle 4", "what": "Between the two ends of its descents, Ge2–N5 breaks.", "unstable_mode_per_cm": "119i", "that_mode_mostly_changes": ["Ge2–N5"], "free_energy_at_25_C_kJ_per_mol": {"ωB97M-V": 33.2, "PBE0-D3(BJ)": 34.0, "r²SCAN-D4": 22.4, "LC-ωPBE-D3(BJ)": 40.4, "ωB97M-V in C-PCM": 29.7}, "energy_without_thermal_terms_by_ωB97M-V_kJ_per_mol": -31.3, "centre": "Ge2", "centre's_charge": 1.75, "centre's_neighbours": [{"atoms": "Ge2–N5", "group": "NH₂(Ge), which leaves", "length_ang": 2.84, "bond_order": 0.1, "charge": -0.94, "hydrogen_bonds_accepted": 0}, {"atoms": "Ge2–O1", "group": "OH", "length_ang": 1.76, "bond_order": 0.81, "charge": -0.87, "hydrogen_bonds_accepted": 0, "angle_from_the_leaving_atom": 79}, {"atoms": "Ge2–O3", "group": "OH", "length_ang": 1.774, "bond_order": 0.79, "charge": -0.86, "hydrogen_bonds_accepted": 0, "angle_from_the_leaving_atom": 80}, {"atoms": "Ge2–O4", "group": "OH", "length_ang": 1.789, "bond_order": 0.74, "charge": -0.83, "hydrogen_bonds_accepted": 1, "angle_from_the_leaving_atom": 74}, {"atoms": "Ge2–O7", "group": "O(O)", "length_ang": 1.833, "bond_order": 0.66, "charge": -0.54, "hydrogen_bonds_accepted": 0, "angle_from_the_leaving_atom": 167}]}, {"point": "the products' complex", "molecules": "GeH₅O₆⁻ + GeH₆N⁺ + 2 H₂O", "free_energy_at_25_C_kJ_per_mol": {"ωB97M-V": -2.3, "PBE0-D3(BJ)": -0.2, "r²SCAN-D4": -17.8, "LC-ωPBE-D3(BJ)": 3.5, "ωB97M-V in C-PCM": 4.8}, "energy_without_thermal_terms_by_ωB97M-V_kJ_per_mol": -77.2, "centre": "Ge2", "centre's_charge": 1.7, "centre's_neighbours": [{"atoms": "Ge2–N5", "group": "NH₃(Ge), which leaves", "length_ang": 3.748, "bond_order": 0, "charge": -0.74, "hydrogen_bonds_accepted": 0}, {"atoms": "Ge2–O1", "group": "OH", "length_ang": 1.829, "bond_order": 0.67, "charge": -0.85, "hydrogen_bonds_accepted": 1}, {"atoms": "Ge2–O3", "group": "OH", "length_ang": 1.829, "bond_order": 0.68, "charge": -0.87, "hydrogen_bonds_accepted": 1}, {"atoms": "Ge2–O4", "group": "OH", "length_ang": 1.855, "bond_order": 0.63, "charge": -0.93, "hydrogen_bonds_accepted": 0}, {"atoms": "Ge2–O7", "group": "O(O)", "length_ang": 1.945, "bond_order": 0.52, "charge": -0.57, "hydrogen_bonds_accepted": 0}, {"atoms": "Ge2–O9", "group": "OH", "length_ang": 1.829, "bond_order": 0.67, "charge": -0.85, "hydrogen_bonds_accepted": 1}]}], "barrier": {"at_25_C_kJ_per_mol": {"ωB97M-V": 53.3, "PBE0-D3(BJ)": 50.5, "r²SCAN-D4": 40.3, "LC-ωPBE-D3(BJ)": 52.6, "ωB97M-V in C-PCM": 64.8}, "range_over_the_methods_kJ_per_mol": 24.5, "that_range_as_percent_of_ωB97M-V's_barrier": 46, "by_ωB97M-V_it_runs": "from intermediate 1 to saddle 2", "its_parts_by_ωB97M-V_kJ_per_mol": {"energy_in_a_vacuum": 69.5, "the_continuum": -7.1, "zero_point_energy": -15.8, "thermal_enthalpy": -4.3, "minus_T_times_entropy": 11.0}, "the_same_rise_by_the_structures'_B3LYP-D4_kJ_per_mol": 51.2}, "rates": [{"celsius": 25, "barrier_by_ωB97M-V_kJ_per_mol": 53.3, "log10_of_the_rate_per_second_with_1_mol_per_L_of_etchant": {"ωB97M-V": 3.5, "PBE0-D3(BJ)": 3.9, "r²SCAN-D4": 5.7, "LC-ωPBE-D3(BJ)": 3.6, "ωB97M-V in C-PCM": 1.4}}, {"celsius": 80, "barrier_by_ωB97M-V_kJ_per_mol": 62.9, "log10_of_the_rate_per_second_with_1_mol_per_L_of_etchant": {"ωB97M-V": 3.6, "PBE0-D3(BJ)": 3.8, "r²SCAN-D4": 6.3, "LC-ωPBE-D3(BJ)": 3.1, "ωB97M-V in C-PCM": 1.6}}], "another_path": {"mechanism": "associative: the centre takes a new group, and the bond breaks afterwards", "points": ["the reactants' complex", {"point": "saddle 5", "what": "Between the two ends of its descents, Ge2–O8 forms.", "unstable_mode_per_cm": "80i", "that_mode_mostly_changes": ["Ge2–O8"], "free_energy_at_25_C_kJ_per_mol": {"ωB97M-V": 64.7, "PBE0-D3(BJ)": 57.0, "r²SCAN-D4": 43.9, "LC-ωPBE-D3(BJ)": 68.1, "ωB97M-V in C-PCM": 72.5}, "energy_without_thermal_terms_by_ωB97M-V_kJ_per_mol": -7.1, "centre": "Ge2", "centre's_charge": 1.72, "centre's_neighbours": [{"atoms": "Ge2–N5", "group": "NH₂(Ge), which leaves", "length_ang": 1.934, "bond_order": 0.61, "charge": -0.86, "hydrogen_bonds_accepted": 0}, {"atoms": "Ge2–O1", "group": "OH", "length_ang": 1.759, "bond_order": 0.83, "charge": -0.89, "hydrogen_bonds_accepted": 0, "angle_from_the_leaving_atom": 101}, {"atoms": "Ge2–O3", "group": "OH", "length_ang": 1.764, "bond_order": 0.81, "charge": -0.88, "hydrogen_bonds_accepted": 0, "angle_from_the_leaving_atom": 99}, {"atoms": "Ge2–O4", "group": "OH", "length_ang": 1.763, "bond_order": 0.82, "charge": -0.89, "hydrogen_bonds_accepted": 0, "angle_from_the_leaving_atom": 102}, {"atoms": "Ge2–O8", "group": "O(O)", "length_ang": 3.11, "bond_order": 0.06, "charge": -0.58, "hydrogen_bonds_accepted": 2, "angle_from_the_leaving_atom": 171}]}, "intermediate 3", "saddle 4", "the products' complex"], "barrier_at_25_C_kJ_per_mol": {"ωB97M-V": 64.7, "PBE0-D3(BJ)": 57.0, "r²SCAN-D4": 43.9, "LC-ωPBE-D3(BJ)": 68.1, "ωB97M-V in C-PCM": 72.5}}, "net_reaction": {"about": "That bond's reaction with the neutral reagent, between separate molecules in the continuum with no explicit water, each at 1 mol/L but for water, which is pure. Against eight measured equilibria, ωB97M-V's net reactions are 28 kJ/mol (109%) too favourable for the four in which HF replaces a borate's OH, and 6 (47%) off on average for the rest.", "smiles": "OO + [OH][Ge]([OH])([OH])[NH][GeH3] >> O[O][Ge]([OH])([OH])[OH] + [NH2][GeH3]", "free_energy_at_25_C_kJ_per_mol": {"ωB97M-V": 6.8, "PBE0-D3(BJ)": 8.3, "r²SCAN-D4": -0.6, "LC-ωPBE-D3(BJ)": 12.7, "CCSD(T)": 6.8, "ωB97M-V in C-PCM": 3.4}, "energy_without_thermal_terms_by_ωB97M-V_kJ_per_mol": 9.0}, "other_saddles_or_held_points": {"about": "These are the structures' own B3LYP-D4 energies, with no thermal terms, above the reactants' complex. None is on the paths above.", "list": [{"between": ["the reactants' complex", "an adduct"], "is_a_saddle": true, "energy_kJ_per_mol": 33.8, "changing_bonds_ang": ["Ge–O 2.53", "O–H 1.07", "O–H 1.42"]}, {"between": ["intermediate 2", "an adduct"], "is_a_saddle": true, "energy_kJ_per_mol": 45.2, "changing_bonds_ang": ["O–H 1.47", "O–H 1.48", "O–H 1.18", "O–H 1.05", "O–H 1.23", "O–H 1.05"]}, {"between": ["intermediate 3", "an adduct"], "is_a_saddle": true, "energy_kJ_per_mol": 49.6, "changing_bonds_ang": ["Ge–O 2.13", "O–H 1.10", "O–H 1.36", "O–H 1.07", "O–H 1.41"]}]}, "starts_in_the_search": 9333, "series": ["Ge(OH)₃ bound to a bridge or a halogen, in which what changes is the group that leaves", "Ge(OH)₃–NHGeH₃ with each etchant"], "structures_ang": {"the separate cluster": ["O -1.308 0.657 2.060", "Ge -0.188 0.834 0.674", "O -1.070 1.335 -0.799", "O 0.800 2.167 1.340", "N 0.746 -0.618 0.169", "Ge 0.477 -1.714 -1.323", "H -1.903 -0.102 1.950", "H -1.661 2.088 -0.641", "H 1.546 2.388 0.760", "H 1.290 -1.045 0.919", "H 1.570 -2.789 -1.235", "H 0.629 -0.851 -2.586", "H -0.927 -2.350 -1.288"], "the reactants' complex": ["O 0.406 2.201 0.432", "Ge 0.120 1.197 -1.000", "O -0.241 2.312 -2.346", "O -1.417 0.286 -0.904", "N 1.479 -0.009 -1.248", "Ge 1.812 -0.838 -2.919", "O -0.652 -2.116 0.345", "O 0.789 -2.195 0.346", "O -1.198 -0.785 2.609", "O 1.134 0.668 2.546", "O -2.861 0.958 1.374", "H 0.701 1.655 1.211", "H 0.476 2.948 -2.498", "H -0.852 -1.720 1.240", "H 2.347 0.353 -0.840", "H 0.452 -1.365 -3.394", "H 2.398 0.179 -3.915", "H 2.807 -1.971 -2.631", "H -1.234 -0.627 -0.576", "H 1.055 -1.393 -0.198", "H -1.898 -0.161 2.278", "H -1.556 -1.208 3.405", "H 0.330 0.104 2.651", "H 1.829 0.057 2.259", "H -3.782 0.674 1.274", "H -2.443 0.795 0.495"], "saddle 1": ["O 1.182 0.227 0.331", "Ge -0.416 0.093 1.016", "O -0.762 0.906 2.564", "O -1.794 -0.033 -0.085", "N -0.384 -1.731 1.703", "Ge -0.678 -3.202 0.431", "O 1.261 1.891 -2.294", "O 1.657 2.256 -0.936", "O -0.561 2.716 0.431", "O -1.410 1.280 -2.406", "O 2.877 -1.901 0.498", "H 1.420 1.141 -0.266", "H -0.461 1.561 -2.385", "H -1.665 0.483 -0.929", "H -1.082 -1.815 2.454", "H -0.078 -4.418 1.139", "H -2.195 -3.254 0.272", "H 0.077 -2.775 -0.826", "H 0.249 2.703 -0.159", "H 2.269 -1.126 0.414", "H -1.915 2.106 -2.456", "H -1.314 2.807 -0.171", "H 0.527 -1.879 2.158", "H 1.521 2.673 -2.809", "H 2.487 -2.574 -0.081", "H -0.810 1.863 2.391"], "intermediate 1": ["O -0.139 -1.174 -0.212", "Ge -1.226 0.251 -0.306", "O -2.927 0.132 0.308", "O -0.765 1.705 -1.286", "N -1.932 -0.530 -2.064", "Ge -0.659 -1.200 -3.359", "O 1.000 -1.556 2.326", "O 0.241 -0.705 3.211", "O -0.528 0.983 1.314", "O 3.283 -0.182 2.228", "O 2.029 1.874 0.970", "H 0.295 -1.274 0.665", "H 2.922 0.592 1.720", "H -0.300 2.350 -0.730", "H -2.515 0.186 -2.511", "H -1.351 -1.070 -4.722", "H 0.579 -0.311 -3.243", "H -0.404 -2.655 -2.964", "H -1.045 1.740 1.630", "H 2.178 1.894 0.013", "H 3.947 -0.584 1.647", "H -0.123 -0.023 2.571", "H -2.574 -1.294 -1.827", "H 1.898 -1.109 2.305", "H 1.091 1.569 1.074", "H -2.976 0.392 1.241"], "saddle 2": ["O 1.679 1.851 0.185", "Ge 0.442 0.455 0.066", "O 1.643 -0.751 -0.779", "O -0.847 1.363 1.060", "N 1.083 -0.322 1.864", "Ge 2.777 -1.234 1.975", "O -0.886 -1.046 0.047", "O -0.520 -2.154 -0.824", "O -0.238 1.059 -1.626", "O -3.270 -0.503 -0.545", "O -2.707 1.355 -1.972", "H 2.551 1.536 -0.095", "H -3.077 0.439 -1.275", "H -1.485 1.776 0.459", "H 1.093 0.460 2.527", "H 3.810 -0.336 1.295", "H 2.585 -2.593 1.303", "H 3.057 -1.379 3.481", "H 0.284 1.825 -1.909", "H -3.005 2.193 -1.582", "H -3.645 -1.236 -1.060", "H 0.431 -1.910 -1.001", "H 0.349 -0.954 2.199", "H -2.294 -0.776 -0.280", "H -1.666 1.307 -1.850", "H 1.856 -0.425 -1.665"], "intermediate 2": ["O 1.699 2.248 -0.229", "Ge 0.795 0.640 -0.110", "O 1.985 -0.301 -1.228", "O -0.475 1.454 0.954", "N 1.849 -0.025 1.484", "Ge 1.247 -1.625 2.393", "O -0.336 -0.940 -0.082", "O -0.012 -1.936 -1.088", "O -0.253 1.183 -1.863", "O -3.015 -0.935 0.021", "O -2.879 1.157 -1.696", "H 2.555 2.114 -0.661", "H -3.051 0.403 -1.072", "H -1.295 0.942 0.997", "H 2.820 -0.166 1.184", "H -0.183 -1.345 2.852", "H 2.213 -1.774 3.579", "H 1.390 -2.770 1.393", "H 0.012 2.079 -2.128", "H -3.218 1.945 -1.244", "H -3.355 -1.762 -0.353", "H 0.881 -1.607 -1.376", "H 1.881 0.742 2.164", "H -2.024 -1.020 0.001", "H -1.260 1.199 -1.782", "H 2.029 0.101 -2.108"], "saddle 3": ["O 1.737 2.007 -0.032", "Ge 1.183 0.440 0.741", "O 2.581 -0.539 1.326", "O 0.854 1.148 2.405", "N -0.411 -0.759 0.890", "Ge -0.090 -2.569 1.540", "O 1.150 -0.260 -1.063", "O 2.278 0.179 -1.857", "O -1.205 2.033 0.421", "O -0.938 -0.461 -2.761", "O -2.895 0.567 -1.169", "H 1.951 2.664 0.648", "H -2.245 0.166 -1.801", "H 0.081 1.731 2.349", "H -0.893 -0.825 -0.013", "H 0.892 -3.179 0.542", "H 0.475 -2.388 2.947", "H -1.473 -3.226 1.517", "H -0.738 2.663 -0.147", "H -3.511 1.072 -1.722", "H -1.027 -1.405 -2.960", "H 2.350 1.123 -1.596", "H -1.074 -0.300 1.524", "H -0.151 -0.397 -2.159", "H -1.845 1.574 -0.176", "H 2.966 -1.057 0.604"], "intermediate 3": ["O 1.635 1.766 0.874", "Ge 0.251 0.606 0.766", "O -1.490 1.104 0.817", "O 0.650 -1.145 0.822", "N 0.188 0.624 2.798", "Ge -0.568 2.169 3.694", "O 1.432 0.674 -1.807", "O 0.140 0.760 -1.159", "O -1.826 -0.451 -2.546", "O -0.648 -2.809 -3.196", "O 1.460 -2.028 -1.700", "H 1.998 1.907 -0.016", "H -1.847 1.254 -0.073", "H 0.893 -1.505 -0.060", "H 1.146 0.480 3.133", "H -0.242 3.372 2.809", "H -2.065 1.877 3.804", "H 0.129 2.229 5.058", "H 1.564 -0.308 -1.879", "H -0.334 -0.206 3.101", "H -2.035 0.126 -3.296", "H -1.091 0.009 -2.060", "H -1.158 -1.979 -3.005", "H -1.165 -3.523 -2.794", "H 0.741 -2.416 -2.266", "H 2.243 -2.585 -1.821"], "saddle 4": ["O -1.126 -0.124 -0.853", "Ge -0.397 -1.397 0.120", "O -0.797 -2.920 -0.698", "O 1.240 -1.215 0.819", "N 1.400 -1.264 -2.076", "Ge 2.247 0.379 -2.426", "O -1.209 -1.404 1.762", "O -2.650 -1.383 1.595", "O -2.978 1.243 2.020", "O -0.822 2.161 0.585", "O 1.511 1.411 1.731", "H -1.035 0.759 -0.408", "H -0.682 -3.685 -0.110", "H 1.865 -1.282 0.075", "H 2.038 -2.050 -2.227", "H 2.776 0.461 -3.874", "H 3.412 0.478 -1.427", "H 1.205 1.477 -2.175", "H 0.614 -1.408 -2.714", "H -2.848 -0.412 1.740", "H -3.789 1.612 1.639", "H -2.241 1.662 1.514", "H -0.751 3.035 0.174", "H 0.047 1.988 1.036", "H 1.491 1.420 2.700", "H 1.481 0.458 1.482"], "the products' complex": ["O -0.920 1.308 -1.283", "Ge 0.748 0.806 -0.724", "O 1.160 -0.050 0.839", "O 0.886 2.472 0.079", "N -1.267 -0.070 2.312", "Ge -2.095 -1.739 1.729", "O 0.330 -0.896 -1.568", "O 1.136 -1.991 -1.058", "O 2.134 1.036 -1.895", "O 3.377 -1.302 -2.438", "O -2.514 2.031 0.834", "H -1.357 0.572 -1.741", "H 3.338 -1.482 -3.390", "H 1.654 2.498 0.669", "H -1.790 0.746 1.924", "H -1.122 -2.824 2.187", "H -2.192 -1.580 0.214", "H -3.445 -1.765 2.446", "H -3.433 1.831 0.598", "H -1.987 1.806 0.027", "H 3.034 -0.379 -2.333", "H 1.976 -1.902 -1.582", "H -0.298 -0.019 1.925", "H -1.225 0.013 3.333", "H 2.593 1.873 -1.719", "H 1.277 -0.994 0.613"], "saddle 5": ["O 0.106 1.391 -0.769", "Ge -0.942 -0.018 -0.658", "O -1.131 -0.769 0.927", "O -0.947 -1.138 -2.020", "N -2.682 0.806 -0.828", "Ge -3.458 1.740 0.730", "O 2.541 0.475 -0.416", "O 2.034 -0.899 -0.463", "O 1.267 -1.457 1.902", "O 3.073 0.588 2.302", "O 1.546 -1.400 -2.934", "H 1.071 1.151 -0.629", "H -0.277 -1.077 1.341", "H -0.042 -1.278 -2.426", "H -3.354 0.087 -1.130", "H -3.952 0.605 1.623", "H -4.567 2.591 0.113", "H -2.288 2.538 1.300", "H 2.807 0.590 0.532", "H 1.827 -2.306 -3.133", "H 1.445 -2.381 2.130", "H 1.625 -1.312 0.948", "H 2.417 -0.139 2.419", "H 2.673 1.362 2.726", "H 1.841 -1.222 -1.974", "H -2.635 1.474 -1.610"]}, "run_times": ["search by a learned potential (OrbMol-v2) plus a model of solvation (26 atoms): 843 s on 32 vCPUs (AMD EPYC).", "convergence of saddles, with the descents to their ends, by B3LYP-D4 in C-PCM water, in PySCF, 11 runs (26 atoms): 369 to 1,445 s each on 8 vCPUs (AMD EPYC, Intel Xeon).", "relaxation of the lowest candidates by B3LYP-D4 in C-PCM water, in PySCF, 6 runs (26 atoms): 55 to 523 s each on 8 vCPUs (AMD EPYC, Intel Xeon).", "vibrations by B3LYP-D4 in C-PCM water, in PySCF, 11 runs (13 to 26 atoms): 156 to 1,530 s each on 16 vCPUs (AMD EPYC, Intel Xeon).", "def2-TZVPD single points in PySCF, in four functionals in SMD water, and in ωB97M-V also in C-PCM and a vacuum, 14 runs (26 atoms): 350 to 957 s each on 8 vCPUs (AMD EPYC, Intel Xeon).", "search by a learned potential (OrbMol-v2) plus a model of solvation, 2 runs (13 atoms): 121 to 124 s each on 16 vCPUs (AMD EPYC).", "relaxation of the lowest candidates by B3LYP-D4 in C-PCM water, in PySCF, 5 runs (4 to 13 atoms): 19 to 240 s each on 4 vCPUs (AMD EPYC).", "vibrations by B3LYP-D4 in C-PCM water, in PySCF, 4 runs (4 to 13 atoms): 13 to 184 s each on 4 vCPUs (AMD EPYC, Intel Xeon).", "search by a learned potential (OrbMol-v2) plus a model of solvation, 3 runs (4 to 10 atoms): 22 to 143 s each on 4 vCPUs (AMD EPYC, Intel Xeon).", "def2-TZVPD single points in PySCF, in four functionals in SMD water, and in ωB97M-V also in C-PCM and a vacuum, 5 runs (4 to 13 atoms): 22 to 219 s each on 4 vCPUs (AMD EPYC, Intel Xeon)."]}